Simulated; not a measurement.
{"formula": "BaGaGeH", "space_group": "P3m1", "property": "electronic permittivity and Born charges", "method": {"name": "HSE06 perturbation theory, with the ions held, on the structure from r²SCAN", "program": "dft", "known_error": "In our tests of HSE06 on 19 crystals without moments, the electronic permittivity was typically 2% from the measured one, and at worst 35% too low."}, "notes": ["The indices and the reflectance, at normal incidence, hold well below the gap and above the vibrations, and the polarisability is by Clausius and Mossotti's relation. A single permittivity is a mean over directions, and the single index and the reflectance follow from the mean electronic permittivity. The principal indices are listed lowest first, and the birefringence is their spread.", "Tensors have x along a and y in the plane of a and b, and a Born tensor is that of the atom at its site's listed position, with a row for each direction of the field.", "The structure's stability wasn't tested in HSE06."], "caution": "Some of these results are doubtful; see the notes after them.", "values": {"electronic_permittivity": 14.3, "refractive_index": 3.78, "principal_refractive_indices": [3.216, 4.026, 4.026], "birefringence": 0.809, "reflectance_below_the_gap": 0.338, "electronic_polarisability_Å3_per_formula_unit": 16.6, "electronic_permittivity_tensor": [[16.2, 0, 0], [0, 16.2, 0], [0, 0, 10.3]], "born_charges_e": [{"site": "Ba", "mean": 2.35, "tensor": [[2.08, 0, 0], [0, 2.08, 0], [0, 0, 2.9]]}, {"site": "Ga", "mean": 1.61, "tensor": [[1.9, 0, 0], [0, 1.9, 0], [0, 0, 1.02]]}, {"site": "Ge", "mean": -2.34, "tensor": [[-2.52, 0, 0], [0, -2.52, 0], [0, 0, -1.97]]}, {"site": "H", "mean": -1.62, "tensor": [[-1.46, 0, 0], [0, -1.46, 0], [0, 0, -1.96]]}]}, "structure": {"cell": {"a": 4.326, "c": 5.252}, "sites": [["Ba", "1a", 0, 0, 0], ["Ga", "1b", "1/3", "2/3", 0.4523], ["Ge", "1c", "2/3", "1/3", 0.5525], ["H", "1b", "1/3", "2/3", 0.1246]], "relaxed_in": "r²SCAN", "starting_structure": "a calculated one from the Materials Project"}, "ground_state": {"method": "r²SCAN", "program": "dft", "energy_above_hull_meV_per_atom": 0, "magnetic_order": "none"}, "notes_on_the_results": {"notes": ["Where the gap without exact exchange is narrow or closed, as it is here, HSE06's electronic permittivity can be far off.", "The remaining notes are on the crystal's structure and ground state.", "At its size, the gap in r²SCAN is typically 20 to 40% too narrow, by our tests, and can be under half the real one."]}, "run_times": {"this_property": ["HSE06 single point (4 atoms, 100 k-points): 8 s on 16 vCPUs (AMD EPYC).", "HSE06 DFPT permittivity and Born charges with their ground state (4 atoms, 100 k-points, 2,048-point non-uniform k-mesh for the field's response in a reduced basis, 3×3×3 k-mesh for the exact exchange in that response): 10 min on 16 vCPUs (AMD EPYC).", "Together these used 2.7 vCPU-hours."]}}